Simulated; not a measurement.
{"formula": "Zr5Nb2", "space_group": "I4/mmm", "property": "electric field gradients and quadrupole couplings", "method": {"name": "r²SCAN", "program": "dft", "known_error": "In our tests on 74 crystals, 83 quadrupole couplings of various elements lay typically 10% from the measured ones, and within 25% four times in five, though small ones can be far off."}, "notes": ["The gradients are for atoms at rest. Vzz is the tensor's principal value of largest size. A coupling is the size of eQVzz/h, for the isotope's tabulated quadrupole moment Q (Stone, IAEA, INDC(NDS)-0833, 2021). A site's number counts its element's sites in the structure's order."], "caution": "Some of these results are doubtful; see the notes after them.", "values": {"sites": {"Zr1": {"Vzz_1e21_V_per_m2": 1.64, "asymmetry": 0.0, "isotope": "91Zr", "quadrupole_coupling_size_MHz": 6.99, "highest_NQR_line_MHz": 2.1}, "Zr2": {"Vzz_1e21_V_per_m2": -1.64, "asymmetry": 0.0, "isotope": "91Zr", "quadrupole_coupling_size_MHz": 7.0, "highest_NQR_line_MHz": 2.1}, "Zr3": {"Vzz_1e21_V_per_m2": 1.1, "asymmetry": 0.0, "isotope": "91Zr", "quadrupole_coupling_size_MHz": 4.68, "highest_NQR_line_MHz": 1.41}, "Nb": {"Vzz_1e21_V_per_m2": 5.87, "asymmetry": 0.0, "Vzz_axis": "along c", "isotope": "93Nb", "quadrupole_coupling_size_MHz": 45.4, "highest_NQR_line_MHz": 7.56}}}, "structure": {"cell": {"a": 3.332, "c": 27.463}, "sites": [["Zr", "2a", 0, 0, 0], ["Zr", "4e", 0, 0, 0.1557], ["Zr", "4e", 0, 0, 0.4223], ["Nb", "4e", 0, 0, 0.2767]], "relaxed_in": "r²SCAN", "starting_structure": "a calculated one from the Alexandria database"}, "ground_state": {"method": "r²SCAN", "program": "dft", "energy_above_hull_meV_per_atom": 69, "magnetic_order": "none"}, "notes_on_the_results": {"notes": ["By Löwdin's projections, Nb's d orbitals hold 4.43 electrons, and dxy + dx²−y² − (dxz + dyz)/2 − dz² is +0.05, with z along the axis of Vzz. These counts move charge from anions to cations, so they compare only between sites with like neighbours, and to about 0.03 electron. A positive imbalance makes Vzz more positive, but uneven p orbitals, which aren't counted, often outweigh it.", "At Zr1, Zr2 and Zr3, a coarser mesh of k-points may change the gradient by up to a quarter, or by 0.04 × 10²¹ V/m² where it is small."]}, "run_times": {"this_property": ["r²SCAN single point with electric field gradients (7 atoms, 2,592 k-points): 12 s on 16 vCPUs (AMD EPYC).", "r²SCAN single point with electric field gradients (7 atoms, 1,323 k-points): 23 s on 4 vCPUs (AMD EPYC).", "r²SCAN single point (7 atoms, 675 k-points): 17 s on 4 vCPUs (AMD EPYC).", "Together these used 5.9 vCPU-minutes."]}}